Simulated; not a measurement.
{"formula": "BiCuO2", "space_group": "P6_3/mmc", "property": "relaxed structure and formation energy", "method": {"name": "r²SCAN", "program": "dft", "known_error": "On oxides and halides in our tests, it missed measured formation enthalpies by 0.07 eV per atom and volumes by 1% on average. Its competing phases and elements may have used any of our builds. Put on one zero, their energies agreed within 0.13 meV per atom in nine of ten, but about one magnetic run in fifty ended in another state."}, "notes": ["A learned potential took the relaxation's first steps, and DFT finished it. No distortion of lower symmetry was looked for, except any that an order of spins or orbitals brings, so the crystal may be unstable against one.", "The values with spin–orbit coupling rest on a further run, with no atom moved. All the others leave it out. In our tests on four compounds of Pb, formation energies lay 0.12 eV per atom below measured enthalpies on average without the coupling, and 0.03 below with it.", "The hull is built from a list of measured and predicted phases of these elements, in the same method. Most of those were relaxed by a learned potential and then loosely by DFT, which in a few left the potential's cell as it was.", "In our tests the cohesive energies of 22 transition metals missed by 0.4 eV per atom on average, and a compound carries its elements' errors in proportion.", "Without spin–orbit coupling, which lowers free atoms of Tl, Pb, Bi and Po, the cohesive energy is too high.", "The formation energy is relative to rhombohedral Bi, fcc Cu and O₂ molecules.", "r²SCAN binds monovalent Cu in oxides too weakly against divalent Cu and the metal, by about 0.1 eV for each Cu atom in our test against measurement. So it makes Cu₂O unstable against CuO and Cu, though the real one is stable.", "r²SCAN puts Cu's and Ag's filled d levels too high, so such a compound's gap is typically 0.8 to 1.5 eV too narrow, and can close.", "With spin–orbit coupling a gap in r²SCAN is usually too narrow, so it needn't be nearer the real one than the gap without."], "caution": "Some of these results are doubtful; see the notes after them.", "values": {"formation_energy_eV_per_atom": -0.876, "energy_above_hull_meV_per_atom": 142, "cohesive_energy_eV_per_atom": 3.84, "band_gap_eV": 0.61, "gap_is_direct": false, "least_direct_gap_eV": 1.55, "density_g_per_cm3": 7.35, "volume_Å3_per_atom": 17.2, "magnetic_order": "none", "formation_energy_with_spin_orbit_eV_per_atom": -0.753, "band_gap_with_spin_orbit_eV": 0.24, "least_direct_gap_with_spin_orbit_eV": 1.17, "dimensions_of_bonding": 3, "is_polar": false, "nearest_neighbours_Å": {"Cu–O": 1.8, "Bi–O": 2.4}, "neighbours": {"Bi": "6 O at 2.40 Å [BiO₆ octahedron, angles 78 to 102°]", "Cu": "2 O at 1.80 Å (180° apart)", "O": "1 Cu at 1.80 Å and 3 Bi at 2.40 Å"}, "shortest_distances_of_other_pairs_Å": {"Bi–Cu": 3.58, "Bi–Bi": 3.72, "Cu–Cu": 3.72}, "lowest_mixture_of_other_formulas": [{"formula": "Bi2CuO4", "space_group": "P4/ncc", "share_of_atoms": 0.875, "formation_energy_eV_per_atom": -1.162, "structure_is_from": "the Materials Project"}, {"formula": "Cu", "share_of_atoms": 0.125}], "energy_above_that_mixture_meV_per_atom": 142}, "structure": {"cell": {"a": 3.721, "c": 11.479}, "sites": [["Bi", "2a", 0, 0, 0], ["Cu", "2c", "1/3", "2/3", 0.25], ["O", "4f", "1/3", "2/3", 0.0931]], "relaxed_in": "r²SCAN", "before_relaxation": {"source": "a calculated one from the Alexandria database", "space_group": "P6_3/mmc", "cell": {"a": 3.739, "c": 11.645}, "sites": [["Bi", "2a", 0, 0, 0], ["Cu", "2c", "1/3", "2/3", 0.25], ["O", "4f", "1/3", "2/3", 0.0934]]}}, "notes_on_the_results": {"notes": ["With a gap as narrow as this crystal's, r²SCAN can put the wrong valley lowest, as it does in Ge.", "Through its 6 O, Bi shares edges with 6 Bi. That count leaves out Cu.", "Another structure of this formula, one from the Materials Project in space group P2_1/m, lies 92 meV per atom below the crystal. That structure has a formation energy of −0.968 eV per atom and 16.1 Å³ per atom, and is listed with 8 atoms in its primitive cell. On its own mesh of k-points, that structure's gap is 1.2 eV in r²SCAN.", "No lower state came from starting with parallel or opposed spins.", "The band gap is indirect, from K to Γ. The least direct gap lies at Γ."]}, "run_times": {"relaxation_and_ground_state": ["The learned potential PET-MAD, first guess at the structure, which DFT may not use (8 atoms): 12 s on 4 vCPUs (AMD EPYC).", "r²SCAN single point, 5 runs (8 atoms): from 4 s (147 k-points, light settings) to 8 s (400 k-points) on 4 vCPUs (AMD EPYC), summing to 32 s.", "r²SCAN relaxation (8 atoms, 192 k-points, 5 steps): 9 s on 4 vCPUs (AMD EPYC).", "r²SCAN single point with band energies, 3 runs (8 atoms, 243 k-points): from 7 s (bands at 12 k-points) to 11 s (bands at 91 k-points) on 4 vCPUs (AMD EPYC), summing to 25 s.", "r²SCAN+SOC single point with band energies (8 atoms, 147 k-points, bands at 11 k-points): 14 s on 4 vCPUs (AMD EPYC).", "r²SCAN+SOC single point with band energies (8 atoms, 147 k-points, with a search for the band edges over many further k-points): 10 s on 16 vCPUs (AMD EPYC).", "Together these used 8.8 vCPU-minutes."]}}